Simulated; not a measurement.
{"material": "amorphous SiO₂/largely crystalline HfO₂ with an oxide layer of 50% Ce and 50% Gd", "family": "dipole layers between amorphous silica and largely crystalline hafnia", "design": {"dopant": "Ce", "codopant": "Gd", "share": 50}, "added_cations_1e14_per_cm2": {"Ce": 3.63, "Gd": 3.63}, "method": "Learned potentials made this structure. NEP89 quenched the two films, and PET-MAD relaxed them, and then, with every mass set to 25 u, melted the middle of the stack at 5000 K, held it at 3200 K for 4.5 ps, cooled it to 1400 K in 9 ps and then to 100 K, and relaxed it. r²SCAN in VASP at 420 eV (PAW, Γ point, dipole correction) then relaxed it for up to 12 steps, towards 0.12 eV/Å. Atoms tagged 0 stayed where the potentials put them, and those tagged 2 moved as one body. A threshold shift is the vacuum step of a blank, which is the same stack with a layer of HfO₂, less this stack's. The learned potential is poor for open 4f shells, so it melted Y in place of Gd, and only the DFT relaxation tells the two apart. There Gd is trivalent, with its 4f electrons held in the core, so their levels are left out of the gap. Our DFT code has no PAW file of Eu, Gd or Yb with 4f in the core, so VASP calculated these cells. The undoped ones are our DFT code's.", "check_against_measurements": "This method missed its check: for six elements, differences between mean shifts were 0.32 V off, where 0.25 was allowed and predicting no change gives 0.44. That supports a large change's direction, and not its size. The other quantities are unchecked. No measured shift was compared for Ce. Measured with Gd alone, in other stacks: about −0.35 V from a cap of unknown dose, though +0.11 V without the gate's silicon overlayer (Caraveo-Frescas et al., Applied Physics Letters, 2012).", "limits": "There is no silicon channel, gate metal or fixed charge, and the layer was put at the interface by hand. The potentials have no explicit long-range electrostatics. PET-MAD's energies favour large dipoles more than r²SCAN's do, so it probably exaggerates differences between layers. The slab's free faces can set its gap. The melt's height is fixed by an assumed volume for each oxide, which the added thickness mostly repeats.", "note": "This is one small glass. Its step scatters from glass to glass by 0.6 to 1.2 V, depending on the layer, so only the mean of many is a prediction. A state's shares are of its weight inside VASP's PAW spheres, and another division would give other shares.", "zero_of_the_shifts": "The blank only adds HfO₂ to HfO₂, which should shift nothing, yet its vacuum step lies 0.26 ± 0.05 V from that of the stack with no layer, for an unknown cause. So the zero of these shifts is unsure by about that much, and those from the blank were mostly more negative than the measured ones.", "threshold_shift_of_all_cells_V": {"mean": -0.372, "standard_error": 0.061, "cells": 125, "mean_from_the_stack_with_no_layer": -0.116}, "r2SCAN": {"vacuum_step_hafnia_less_silica_eV": -1.235, "slab_gap_eV": 1.028, "highest_filled_state_shares": {"O": 0.88, "Si": 0.0, "Hf": 0.03, "Gd": 0.08, "Ce": 0.01}, "lowest_empty_state_shares": {"O": 0.01, "Si": 0.0, "Hf": 0.0, "Gd": 0.0, "Ce": 0.99}, "threshold_shift_V": -1.151, "largest_force_left_eV_per_angstrom": 0.652, "dopants": {"Ce": {"effective_coordination_number": 4.88, "oxygen_bond_angstrom": 2.234, "share_of_its_oxygens_on_Si": 0.62, "share_of_its_oxygens_on_Hf": 0.43}, "Gd": {"effective_coordination_number": 5.22, "oxygen_bond_angstrom": 2.287, "share_of_its_oxygens_on_Si": 0.33, "share_of_its_oxygens_on_Hf": 0.56}}, "Si_O_Si_bridges": 40, "oxygens_on_one_Si": 17, "O_O_bonds": 0}, "structure_from_the_learned_potentials": {"cell_angstrom": [10.5, 10.5, 29.0], "elements": "O Si Si Si O O O Si O O O Si Si O Si O Si Si Si O Si O O Si O O O Si Si O O O O O Si O O Si O O Si O O O O Si O O Si O O O O Si O Si O O O Si Si O O Si O O O O O O O O Hf O O Hf O O O O Hf O O Hf Hf O Hf O O O Hf O Hf O O O O O Hf O Hf O O O Hf O O Hf O O Hf Hf O O Hf O O O O Hf Hf O O O O Hf O Hf O O Hf O O O Hf O O O Hf O Hf O O Hf Gd O Ce Ce Gd O Ce O O Ce O O O O O O O O Gd O Gd O", "tags": "1110001111100100011011100101100111000101100000110010101100000111001000012121221112122112221111122121211122121111212222112211112222121122222211211111111111111111111111", "positions_angstrom": [[4.162, 2.299, 12.707], [3.945, 4.919, 11.131], [6.301, 7.52, 9.072], [1.159, 3.825, 5.876], [6.919, 7.622, 5.892], [6.469, 1.469, 6.114], [10.109, 4.208, 9.86], [9.147, 3.667, 11.093], [1.93, 8.95, 15.779], [7.526, 0.183, 11.187], [5.545, 8.755, 9.841], [8.874, 3.632, 6.202], [10.361, 4.846, 8.377], [9.373, 0.278, 14.919], [3.841, 4.795, 5.68], [1.033, 4.197, 7.463], [7.846, 0.888, 6.791], [8.219, 0.98, 9.932], [4.616, 10.118, 9.852], [4.77, 3.497, 5.281], [6.775, 5.714, 11.631], [9.839, 3.064, 12.386], [8.872, 8.502, 13.161], [8.081, 8.376, 6.776], [1.217, 0.791, 8.113], [8.123, 4.84, 11.609], [1.856, 8.238, 7.294], [5.788, 1.512, 15.031], [0.498, 10.455, 9.312], [8.982, 2.022, 6.495], [10.392, 9.069, 8.746], [5.51, 4.613, 11.662], [2.063, 10.149, 13.269], [6.647, 6.782, 12.819], [2.26, 1.358, 7.01], [3.602, 4.779, 7.279], [3.718, 9.927, 8.504], [3.196, 6.932, 12.862], [2.317, 4.683, 5.088], [8.025, 2.579, 10.397], [2.624, 2.859, 12.691], [7.567, 8.204, 8.335], [1.594, 2.268, 5.862], [10.159, 4.002, 5.25], [4.715, 6.122, 5.359], [6.066, 3.047, 6.164], [3.678, 6.52, 11.301], [5.321, 1.067, 9.989], [0.318, 7.854, 7.77], [0.245, 6.421, 8.543], [9.819, 0.847, 9.915], [8.157, 9.908, 6.235], [9.59, 10.436, 17.58], [4.162, 3.597, 8.222], [1.665, 7.346, 13.015], [2.308, 0.129, 11.74], [7.372, 3.883, 5.64], [3.384, 2.216, 7.823], [7.768, 0.681, 8.376], [3.17, 9.232, 7.127], [5.41, 7.195, 6.368], [4.041, 4.185, 9.69], [6.724, 6.478, 10.202], [8.928, 9.829, 16.148], [5.585, 6.609, 7.883], [2.811, 0.039, 6.234], [3.779, 10.083, 11.271], [9.612, 7.793, 6.649], [8.996, 4.578, 7.524], [4.389, 8.449, 6.436], [5.712, 3.369, 7.736], [1.367, 9.991, 10.589], [4.305, 10.392, 23.483], [9.529, 4.725, 15.359], [5.778, 10.393, 22.099], [3.129, 0.023, 19.723], [3.013, 8.65, 23.856], [8.298, 6.892, 21.904], [6.329, 5.732, 15.963], [7.218, 8.579, 20.295], [0.526, 1.739, 18.288], [8.301, 3.392, 21.905], [2.292, 8.647, 20.141], [4.305, 3.393, 23.486], [6.889, 5.146, 22.39], [4.555, 10.185, 18.322], [0.506, 5.08, 18.71], [5.772, 6.894, 22.096], [0.206, 1.642, 23.907], [0.206, 8.644, 23.909], [5.881, 1.568, 18.483], [9.613, 1.512, 19.773], [8.416, 3.37, 19.774], [6.43, 1.416, 16.477], [3.593, 5.033, 16.374], [3.052, 10.394, 21.898], [5.453, 8.642, 23.912], [4.316, 4.988, 19.779], [9.557, 3.392, 23.487], [1.875, 6.688, 18.258], [1.639, 5.147, 22.384], [9.745, 8.645, 19.651], [1.878, 3.496, 18.214], [1.828, 1.697, 20.142], [1.642, 1.645, 22.383], [0.521, 6.896, 22.094], [4.785, 7.362, 18.797], [6.892, 1.643, 22.392], [4.424, 1.633, 20.052], [4.168, 8.052, 13.652], [6.008, 8.703, 17.817], [8.458, 6.904, 19.768], [5.777, 3.394, 22.099], [7.152, 5.22, 20.197], [1.642, 8.645, 22.382], [0.526, 10.394, 22.093], [0.204, 5.144, 23.909], [5.451, 5.144, 23.912], [9.792, 6.554, 17.993], [3.273, 3.295, 19.74], [9.555, 6.894, 23.486], [8.303, 10.387, 21.906], [6.979, 3.333, 18.372], [4.791, 8.238, 16.216], [1.982, 3.108, 14.154], [8.487, 10.302, 19.785], [3.05, 3.395, 21.902], [9.56, 10.391, 23.485], [8.264, 5.146, 23.86], [8.266, 1.645, 23.861], [4.61, 6.368, 15.318], [3.01, 5.149, 23.855], [7.138, 1.635, 20.27], [3.716, 5.638, 13.713], [6.891, 8.643, 22.389], [3.046, 6.903, 21.9], [0.525, 3.396, 22.094], [3.014, 1.646, 23.855], [4.302, 6.895, 23.484], [5.454, 1.643, 23.912], [3.203, 6.752, 19.783], [9.817, 3.472, 18.231], [8.264, 8.643, 23.862], [2.91, 3.119, 16.26], [10.167, 2.865, 14.584], [1.937, 1.706, 11.753], [6.026, 2.048, 11.892], [0.707, 8.546, 17.916], [8.502, 6.401, 16.119], [9.647, 5.159, 20.154], [3.615, 9.787, 15.044], [1.066, 2.128, 16.331], [1.847, 5.09, 20.29], [7.04, 8.978, 12.956], [9.853, 8.383, 15.977], [7.065, 10.356, 18.434], [5.699, 0.079, 14.125], [1.726, 0.025, 18.248], [2.671, 4.201, 11.797], [6.566, 2.462, 13.956], [4.278, 2.856, 17.86], [7.466, 9.069, 16.177], [0.432, 8.818, 13.996], [4.143, 1.716, 15.365], [5.839, 5.209, 18.258], [7.283, 7.003, 18.088]]}, "structure_after_r2SCAN": {"cell_angstrom": [10.5, 10.5, 29.0], "elements": "O Si Si Si O O O Si O O O Si Si O Si O Si Si Si O Si O O Si O O O Si Si O O O O O Si O O Si O O Si O O O O Si O O Si O O O O Si O Si O O O Si Si O O Si O O O O O O O O Hf O O Hf O O O O Hf O O Hf Hf O Hf O O O Hf O Hf O O O O O Hf O Hf O O O Hf O O Hf O O Hf Hf O O Hf O O O O Hf Hf O O O O Hf O Hf O O Hf O O O Hf O O O Hf O Hf O O Hf Gd O Ce Ce Gd O Ce O O Ce O O O O O O O O Gd O Gd O", "tags": "1110001111100100011011100101100111000101100000110010101100000111001000012121221112122112221111122121211122121111212222112211112222121122222211211111111111111111111111", "positions_angstrom": [[4.063, 2.783, 12.376], [3.932, 4.933, 11.084], [6.315, 7.509, 9.076], [1.159, 3.825, 5.876], [6.919, 7.622, 5.892], [6.469, 1.469, 6.114], [10.146, 4.175, 9.828], [9.185, 3.62, 11.018], [2.075, 8.411, 15.141], [7.489, 0.201, 11.103], [5.554, 8.758, 9.828], [8.874, 3.632, 6.202], [10.361, 4.846, 8.377], [9.378, -0.022, 14.228], [3.841, 4.795, 5.68], [1.033, 4.197, 7.463], [7.846, 0.888, 6.791], [8.254, 0.974, 9.898], [4.724, 10.16, 9.711], [4.77, 3.497, 5.281], [6.888, 5.675, 11.586], [9.924, 2.922, 12.222], [8.985, 8.219, 12.422], [8.081, 8.376, 6.776], [1.217, 0.791, 8.113], [8.245, 4.824, 11.606], [1.856, 8.238, 7.294], [5.863, 1.258, 14.436], [0.524, 10.438, 9.297], [8.982, 2.022, 6.495], [10.392, 9.069, 8.746], [5.627, 4.645, 11.46], [2.19, 10.262, 13.089], [6.702, 6.553, 12.934], [2.26, 1.358, 7.01], [3.602, 4.779, 7.279], [3.718, 9.927, 8.504], [3.363, 7.104, 12.11], [2.317, 4.683, 5.088], [8.046, 2.586, 10.308], [2.446, 3.071, 12.271], [7.567, 8.204, 8.335], [1.594, 2.268, 5.862], [10.159, 4.002, 5.25], [4.715, 6.122, 5.359], [6.066, 3.047, 6.164], [3.813, 6.525, 10.613], [5.51, 1.06, 9.556], [0.318, 7.854, 7.77], [0.245, 6.421, 8.543], [9.847, 0.796, 9.959], [8.157, 9.908, 6.235], [9.67, 10.051, 16.887], [4.162, 3.597, 8.222], [1.829, 7.416, 12.275], [2.41, 0.258, 11.573], [7.372, 3.883, 5.64], [3.384, 2.216, 7.823], [7.768, 0.681, 8.376], [3.17, 9.232, 7.127], [5.41, 7.195, 6.368], [4.157, 3.92, 9.765], [6.884, 6.636, 10.294], [9.01, 9.495, 15.458], [5.585, 6.609, 7.883], [2.811, 0.039, 6.234], [3.949, 10.47, 11.136], [9.612, 7.793, 6.649], [8.996, 4.578, 7.524], [4.389, 8.449, 6.436], [5.712, 3.369, 7.736], [1.476, 9.955, 10.521], [4.459, 9.877, 22.64], [9.998, 4.421, 15.204], [5.931, 9.878, 21.256], [3.288, -0.495, 18.892], [3.166, 8.134, 23.013], [8.451, 6.376, 21.061], [6.676, 5.072, 15.224], [7.329, 8.072, 19.44], [0.728, 1.217, 17.593], [8.454, 2.877, 21.062], [2.403, 8.136, 19.308], [4.459, 2.877, 22.643], [7.043, 4.63, 21.547], [4.618, 9.723, 17.336], [0.597, 4.604, 17.772], [5.926, 6.378, 21.253], [0.36, 1.127, 23.064], [0.359, 8.129, 23.066], [6.052, 1.125, 17.751], [9.79, 1.016, 19.066], [8.62, 2.865, 18.972], [6.614, 1.032, 15.787], [3.989, 4.626, 15.436], [3.205, 9.878, 21.055], [5.607, 8.126, 23.069], [4.432, 4.539, 19.002], [9.711, 2.877, 22.644], [2.021, 6.164, 17.401], [1.792, 4.632, 21.542], [9.87, 8.19, 18.895], [2.072, 3.079, 17.402], [2.01, 1.192, 19.309], [1.796, 1.129, 21.54], [0.675, 6.381, 21.251], [4.89, 6.97, 18.095], [7.046, 1.127, 21.549], [4.556, 1.104, 19.216], [4.324, 8.164, 12.888], [6.158, 8.2, 17.135], [8.588, 6.416, 18.953], [5.931, 2.878, 21.256], [7.303, 4.736, 19.374], [1.795, 8.13, 21.539], [0.68, 9.879, 21.25], [0.357, 4.629, 23.066], [5.604, 4.629, 23.069], [9.929, 6.204, 17.255], [3.432, 2.843, 18.953], [9.709, 6.378, 22.643], [8.457, 9.871, 21.063], [7.194, 2.823, 17.604], [5.086, 7.625, 15.442], [1.899, 3.155, 13.785], [8.638, 9.835, 18.986], [3.203, 2.88, 21.059], [9.714, 9.875, 22.642], [8.417, 4.63, 23.017], [8.42, 1.13, 23.018], [5.136, 5.912, 14.412], [3.163, 4.634, 23.012], [7.3, 1.141, 19.465], [3.906, 5.646, 12.795], [7.044, 8.128, 21.546], [3.199, 6.387, 21.057], [0.678, 2.88, 21.251], [3.167, 1.131, 23.012], [4.456, 6.38, 22.641], [5.607, 1.127, 23.069], [3.306, 6.24, 18.973], [10.014, 2.875, 17.425], [8.417, 8.127, 23.019], [3.068, 2.816, 15.58], [10.193, 2.448, 14.357], [1.919, 1.782, 11.426], [5.812, 2.174, 11.4], [0.84, 8.036, 17.164], [8.684, 6.09, 15.29], [9.782, 4.648, 19.246], [3.743, 9.43, 14.702], [1.334, 1.501, 15.659], [1.936, 4.584, 19.434], [7.207, 8.948, 12.695], [9.961, 8.098, 15.231], [7.15, 9.878, 17.687], [5.741, -0.132, 13.54], [1.871, -0.516, 17.473], [2.35, 4.395, 11.356], [6.556, 2.32, 13.434], [4.539, 2.555, 17.164], [7.549, 8.75, 15.341], [0.53, 8.734, 13.312], [4.232, 1.385, 14.769], [5.98, 4.653, 17.43], [7.435, 6.566, 17.248]]}, "run_times": ["melt and quench of 2 cells with the learned potential PET-MAD, 64 runs (166 atoms): 2,301 to 6,951 s each on 4 vCPUs (AMD EPYC, Intel Xeon).", "r²SCAN relaxation in VASP, 128 runs (166 atoms): 1,410 to 22,341 s each on 16 vCPUs (AMD EPYC, Intel Xeon).", "HSE06 single point in VASP, 4 runs (166 atoms): 1,555 to 2,785 s each on 16 vCPUs (AMD EPYC, Intel Xeon)."]}